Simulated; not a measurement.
{"formula": "YIr5Si2", "space_group": "Immm", "property": "optical response and colour of a metal", "method": {"name": "r²SCAN", "program": "dft", "known_error": "In our tests on 21 metals, its reflectance near 633 nm missed the measured one by 4 percentage points in the median, but by 19 to 28 in copper, TiN and AuAl₂, and in an earlier test by 38 in VN."}, "notes": ["The spectrum is that of independent particles, without local fields or spin–orbit coupling. The free electrons' damping isn't calculated, but taken as 0.1 eV. The transitions between bands are smeared by 0.1 eV, and their lifetimes, which would smooth peaks and dips, are left out.", "A reflectance is a flat surface's at normal incidence, and the colour is that of its mirror reflection in daylight. They and ε are means over polarisations. The film is free-standing and has that mean ε, and the sunlight is AM1.5G. The sphere is far smaller than the wavelength, and a value for a range is a mean over photon energy.", "The lowest plasmon is taken as the first energy at which ε₁ rises through zero with an ε₂ under 2, or under 5 if that zero is sharp. The strongest peak of energy loss can lie far higher. Over 8 eV ε₁ often grazes zero, so the plasmon can be many eV wide, and another zero could have counted. Its energy hasn't been tested against measurement."], "structure": {"cell": {"a": 3.853, "b": 6.832, "c": 9.565}, "sites": [["Y", "2a", 0, 0, 0], ["Ir", "2d", 0.5, 0, 0.5], ["Ir", "8l", 0, 0.2007, 0.356], ["Si", "4j", 0.5, 0, 0.2553]], "relaxed_in": "r²SCAN", "starting_structure": "a calculated one from the Alexandria database"}, "values": {"unscreened_plasma_energy_of_free_electrons_eV": 4.61, "least_unscreened_plasma_energy_over_polarisations_eV": 3.95, "polarisation_of_plasmon_and_onset": "along a", "lowest_plasmon_eV": 21.14, "interband_onset_eV": null, "reflectance_percent": {"450 nm": 50, "550 nm": 54, "633 nm": 55, "650 nm": 55}, "permittivity_at_633_nm": {"ε1": -0.39, "ε2": 21}, "interband_ε2": {"0.5 eV": 67, "0.75 eV": 41, "1 eV": 32, "1.25 eV": 28, "1.5 eV": 26, "2 eV": 21, "3 eV": 14, "5 eV": 8.1}, "plasmonic_quality_−ε1/ε2_at_633_nm": 0.02, "colour_CIELAB": {"L*": 78, "a*": 0, "b*": 3, "C*": 3}, "sunlight_absorbed_by_an_opaque_piece_percent": 40, "daylight_through_a_10_nm_film_percent": 23, "width_of_hyperbolic_range_eV": 0.0, "absorption_of_a_small_sphere_in_water_um2_per_um3": {"400 to 700 nm": 15, "700 to 1350 nm": 5.2}, "mean_interband_ε2_from_800_to_2500_nm": 36}, "ground_state": {"method": "r²SCAN", "program": "dft", "energy_above_hull_meV_per_atom": 89, "magnetic_order": "none"}, "notes_on_the_results": {"notes": ["The free electrons' plasma energy is 4.61 eV (4.9 along a, 4.9 along b and 3.9 along c). The plasmon is given for light polarised along a, where the crystal conducts best. That polarisation's ε₁ first rises through zero at 1.55 eV, but with an ε₂ of 23 that is too damped to count as a plasmon. The lowest zero that is sharp, or has little loss, is the plasmon at 21.14 eV.", "For light polarised along a, the ε₂ of the transitions between bands is already over 1 at 0.3 eV, the lowest energy that is looked at, so no onset is given. A clear window, in which it stays under 1 just above the plasmon, is looked for only where the plasmon lies under 5 eV.", "At 633 nm, by axis, ε is −2.0 + 17i along a, −3.4 + 26i along b and 4.3 + 19i along c. Depending on the polarisation, it reflects 53% along a, 60% along b and 50% along c, a contrast of 11 points by the unrounded values.", "The absorption of a small sphere of it in water has no strong, clear peak between 0.5 and 5 eV, but rises to 55 μm² per μm³ by 5 eV. The sphere's plasmon needs ε₁ near −3.5 and a small ε₂.", "From 4.19 eV to 5.29 eV, ε₁ is negative for one polarisation and positive for another, and that is the widest of several such stretches. But to count as hyperbolic it has to be larger in size than ε₂ in both, and no such range is 0.05 eV wide. Within that stretch it comes nearest at 5.16 eV, where ε is 0.46 + 7.8i along a, −0.90 + 7.1i along b and 0.97 + 7.5i along c."]}, "run_times": {"this_property": ["r²SCAN single point with independent-particle optics (8 atoms, 540 k-points, 270-point k-mesh for the optics, 123 bands, k·p interpolation between the k-points): 2.0 min on 4 vCPUs (Intel Xeon)."]}}